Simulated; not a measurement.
{"formula": "Li4SrN2", "space_group": "I4_1/amd", "property": "effective masses", "method": {"name": "r²SCAN without spin–orbit coupling or phonons, as the bare bands' conductivity masses, averaged over each edge's carriers at 300 K", "program": "The DFT code and BoltzTraP2 26.3.1", "known_error": "We have no test on bands as narrow as its holes', whose masses depend strongly on the functional, and whose real carriers often hop as small polarons, while in our tests the electrons' masses of 12 semiconductors were 8% off HSE06's."}, "notes": ["A carrier's mass is the harmonic mean over directions.", "The distance to the next band is the least at one k-point, among the states within 0.1 eV of the edge.", "Values are capped at 50 mₑ. A heavier mass is only rough, and the interpolation's noise can make it far too light.", "Coordinates of k are in the reciprocal axes of the conventional cell.", "The remaining notes are on the crystal's structure and ground state.", "The gap in r²SCAN is typically 20 to 30% too narrow, by our tests."], "values": {"electron_mass_mₑ": 0.31, "electron_masses_by_direction_mₑ": {"in the ab plane": 0.35, "along c": 0.26}, "electron_density_of_states_mass_mₑ": 0.31, "effective_density_of_conduction_states_at_300_K_per_cm3": 4.2e+18, "conduction_bottom_at": "Γ", "distance_to_the_next_conduction_band_eV": 1.23, "hole_mass_mₑ": 4.6, "hole_masses_by_direction_mₑ": {"in the ab plane": 3.1, "along c": "over 50"}, "hole_density_of_states_mass_mₑ": 7.2, "effective_density_of_valence_states_at_300_K_per_cm3": 4.9e+20, "valence_top_at": "zone-boundary point k = (0.5, 0, 0.5)", "distance_to_the_next_valence_band_eV": 0.07}, "structure": {"origin_choice": 2, "cell": {"a": 3.797, "c": 26.859}, "sites": [["Li", "8e", 0, 0.25, 0.3029], ["Li", "8e", 0, 0.25, 0.7711], ["Sr", "4a", 0, 0.75, 0.125], ["N", "8e", 0, 0.25, 0.0567]], "relaxed_in": "r²SCAN", "starting_structure": "a calculated one from the Materials Project"}, "ground_state": {"method": "r²SCAN", "program": "dft", "energy_above_hull_meV_per_atom": 0, "magnetic_order": "none"}, "notes_on_the_results": {"notes": ["Holes, whose edge lies at the zone-boundary point k = (0.5, 0, 0.5): 3.09 mₑ in the ab plane and 440 along c, with a harmonic mean of 4.62. Their density-of-states mass, with all bands and valleys, is 7.25 mₑ. At the edge's own wavevector, the next band lies 0.20 eV lower. Among the states within 0.1 eV of the edge, that vertical distance falls to about 0.07 eV."]}, "run_times": {"this_property": ["r²SCAN single point with band energies, 4 runs (14 atoms, 49 k-points): from 6 s (bands at 1 k-point) to 13 s (bands at 57 k-points) on 4 vCPUs (AMD EPYC), summing to 36 s.", "r²SCAN single point with band energies, 3 runs (14 atoms, 49 k-points): from 8 s (bands at 173 k-points) to 13 s (bands at 320 k-points) on 16 vCPUs (AMD EPYC), summing to 32 s.", "BoltzTraP2, band interpolation and Boltzmann transport (14 atoms, 8 bands, 274 irreducible k-points): 11 s on 4 vCPUs (Intel Xeon).", "Together these used 12 vCPU-minutes."]}}